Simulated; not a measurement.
{"formula": "Tb2MgGe2", "space_group": "P4/mbm", "property": "electric field gradients and quadrupole couplings", "method": {"name": "r²SCAN", "program": "our DFT code", "known_error": "In our tests on 74 crystals, 83 quadrupole couplings of various elements lay typically 10% from the measured ones, and within 25% four times in five, though small ones can be far off."}, "notes": ["The gradients are for atoms at rest. Vzz is the tensor's principal value of largest size. A coupling is the size of eQVzz/h, for the isotope's tabulated quadrupole moment Q (Stone, IAEA, INDC(NDS)-0833, 2021).", "In our tests on five metals of lanthanides with 4f in the core, each relaxed in both codes, our DFT code's and VASP's gradients at atoms other than the lanthanide and Pt differed by up to a quarter, and small ones and their asymmetries by more.", "Any hyperfine field from the 4f moments of Tb is left out.", "The remaining notes are on the crystal's structure and ground state.", "Tb is calculated as trivalent, with its 4f electrons held in the core, so their moment and levels are left out. Its PAW file is pslibrary's, regenerated with an added f projector that was set by agreement with VASP."], "caution": "Some of these results are doubtful; see the notes after them.", "structure": {"cell": {"a": 7.272, "c": 4.245}, "sites": [["Tb", "4g", 0.178, 0.678, 0], ["Mg", "2b", 0, 0, 0.5], ["Ge", "4h", 0.3778, 0.8778, 0.5]], "relaxed_in": "r²SCAN", "starting_structure": "a calculated one from the Materials Project"}, "values": {"sites": {"Tb": {"Vzz_1e21_V_per_m2": null}, "Mg": {"Vzz_1e21_V_per_m2": -0.4, "asymmetry": 0.0, "Vzz_axis": "along c", "isotope": "25Mg", "quadrupole_coupling_size_MHz": 1.9, "highest_NQR_line_MHz": 0.571}, "Ge": {"Vzz_1e21_V_per_m2": 9.49, "asymmetry": 0.87, "isotope": "73Ge", "quadrupole_coupling_size_MHz": 45.0, "highest_NQR_line_MHz": 7.02}}}, "ground_state": {"method": "r²SCAN", "program": "our DFT code", "energy_above_hull_meV_per_atom": 0, "magnetic_order_without_4f_moments": "none"}, "notes_on_the_results": {"notes": ["In 10²¹ V/m², Vzz comes out as +6.32 (asymmetry 0.91) at Tb. That isn't given as a value, since the 4f electrons are frozen as a round shell, which leaves out their own gradient.", "At Ge, a coarser mesh of k-points may change the gradient by up to a quarter, or by 0.04 × 10²¹ V/m² where it is small.", "Where the asymmetry is near 1, Vzz's sign and axis say little."]}, "run_times": {"this_property": ["Our DFT code, r²SCAN single point with electric field gradients, 2 runs (10 atoms): 10 s (882 k-points) and 15 s (1,664 k-points) on 16 vCPUs (AMD EPYC)."]}}